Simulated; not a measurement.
{"material": "amorphous Zn₀.₆Ho₀.₄O₁.₂ on monolayer MoSe₂", "family": "amorphous insulators on monolayer channels", "design": {"channel": "MoSe2", "host": "Zn", "guest": "Ho", "share": 0.4, "nitrogen": 0}, "what": "one cell of amorphous Zn₀.₆Ho₀.₄O₁.₂", "formula": "Ho22Zn33O66", "method": "Quenched from the melt with the learned potential PET-MAD, which also gave the vibrations, and relaxed with its cell in r²SCAN (our DFT code). The gap with vibrations is from one snapshot, so its difference from the gap at rest is noisy. A gap is at Γ. It passes over one filled level for every 20 anions, and up to as many empty ones that are spread over fewer than ten atoms. The optical permittivity is from r²SCAN in VASP.", "check_against_measurements": {"summary": "This method failed its check, against 20 barriers for holes by photoemission on MoS₂ and WS₂ of one or more layers. A change of insulator was 1.31 eV off (root mean square), where 0.5 was allowed and predicting no change gives 1.28. The values were 1.0 eV off, and the worst, one each of TiO₂ and ZnO, 2.5 eV. Three changes of channel on silica were 0.95 eV off, against 0.57. Six conduction edges by internal photoemission were from 0.4 eV too low to 1.4 eV too high. These figures are from before hydrogen was tethered to the anions in the melt. The channel's gap, which the barrier for electrons subtracts, is unchecked, as are the density, the permittivity and the bonds.", "properties": {}}, "known_limit": "Where our DFT code holds a lanthanide's 4f shell in the core, it uses pslibrary's PAW files with an added f projector. That projector was set by agreement with VASP, so a repeat in VASP isn't wholly independent.", "caveats": ["The learned potential treated Ho as Y. DFT has Ho with its 4f shell in the core, so the edges leave out any 4f levels.", "By our own rule, a cell is partly crystallised if its cations' strongest Bragg peak is over half a perfect crystal's. Glassy ones have 0.15 to 0.4 of it, and some lie between.", "The hybrid's gaps of these glasses can miss those of real films by about 2 eV either way. Silica's is 9.9 eV against a measured 8.9 (Afanas'ev and Stesmans, 2000)."], "quench_ps": 14.1, "partly_crystallised": false, "density_g_cm3": 6.956, "optical_permittivity_zz": 3.849, "gap_ev": {"r2scan": 2.489, "hse06": 3.618, "dielectric_dependent_pbe0": 4.442, "dielectric_dependent_pbe0_with_vibrations": 4.229}, "cations": {"Ho": {"anions_around": 6.409, "median_bond_angstrom": 2.292}, "Zn": {"anions_around": 3.909, "median_bond_angstrom": 1.978}}, "largest_force_left_ev_angstrom": 0.035, "structure_from_learned_potential": {"lattice_angstrom": [[11.856, 0.0, 0.0], [0.0, 11.856, 0.0], [0.0, 0.0, 11.856]], "sites_fractional": [["Ho", 0.2145, 0.693, 0.8247], ["Zn", 0.5423, 0.0879, 0.5012], ["O", 0.3881, 0.0677, 0.8518], ["Ho", 0.8342, 0.8382, 0.9998], ["O", 0.751, 0.9335, 0.5982], ["O", 0.429, 0.18, 0.4229], ["O", 0.5561, 0.2942, 0.2171], ["Zn", 0.9523, 0.2222, 0.5474], ["Zn", 0.0348, 0.0556, 0.8893], ["O", 0.2095, 0.2704, 0.0211], ["Zn", 0.388, 0.5502, 0.0098], ["O", 0.5203, 0.2335, 0.6619], ["Ho", 0.3691, 0.8535, 0.637], ["O", 0.259, 0.6622, 0.0006], ["O", 0.1969, 0.26, 0.3262], ["O", 0.1607, 0.996, 0.0094], ["Ho", 0.8661, 0.3406, 0.7665], ["Zn", 0.7726, 0.5339, 0.147], ["O", 0.4695, 0.4889, 0.6384], ["Zn", 0.0052, 0.5661, 0.8576], ["O", 0.572, 0.6143, 0.3772], ["O", 0.8231, 0.1933, 0.6522], ["O", 0.0807, 0.4917, 0.9794], ["O", 0.9234, 0.513, 0.7303], ["Zn", 0.2457, 0.9857, 0.8751], ["Zn", 0.9548, 0.8102, 0.7551], ["O", 0.5026, 0.8887, 0.2583], ["O", 0.2669, 0.6512, 0.4104], ["Ho", 0.1927, 0.1248, 0.1571], ["O", 0.6457, 0.3504, 0.4809], ["O", 0.9466, 0.3019, 0.9191], ["Ho", 0.4553, 0.3345, 0.5126], ["Ho", 0.8058, 0.0196, 0.7507], ["Zn", 0.3357, 0.7304, 0.1296], ["O", 0.0683, 0.5275, 0.4844], ["Ho", 0.3273, 0.8619, 0.3475], ["O", 0.2326, 0.8754, 0.7612], ["O", 0.2753, 0.1113, 0.6002], ["Zn", 0.8877, 0.6061, 0.6085], ["Zn", 0.4174, 0.1112, 0.6967], ["O", 0.8566, 0.1102, 0.319], ["O", 0.9825, 0.7808, 0.0989], ["O", 0.0052, 0.6604, 0.302], ["Ho", 0.076, 0.617, 0.1218], ["O", 0.0477, 0.0128, 0.2082], ["Ho", 0.4235, 0.6163, 0.4944], ["O", 0.2219, 0.8719, 0.5096], ["Zn", 0.6257, 0.9038, 0.1417], ["O", 0.6346, 0.1038, 0.3755], ["O", 0.1649, 0.5169, 0.7602], ["O", 0.645, 0.0166, 0.8345], ["O", 0.7368, 0.4534, 0.2912], ["Zn", 0.7454, 0.9922, 0.34], ["Zn", 0.0773, 0.4618, 0.6283], ["O", 0.5451, 0.7791, 0.7175], ["Ho", 0.5173, 0.3729, 0.8035], ["O", 0.546, 0.2753, 0.9608], ["O", 0.2205, 0.8, 0.2075], ["O", 0.0256, 0.2317, 0.1577], ["Ho", 0.5417, 0.0899, 0.961], ["Ho", 0.0958, 0.7202, 0.4538], ["Ho", 0.2215, 0.4525, 0.3907], ["Zn", 0.4859, 0.6334, 0.7465], ["O", 0.9685, 0.7477, 0.603], ["Zn", 0.0333, 0.2516, 0.3191], ["Ho", 0.928, 0.4959, 0.3468], ["O", 0.7924, 0.2647, 0.1326], ["O", 0.0561, 0.1088, 0.4897], ["Zn", 0.8553, 0.8456, 0.5174], ["O", 0.9894, 0.9738, 0.7365], ["O", 0.4951, 0.9904, 0.613], ["O", 0.9265, 0.4949, 0.1508], ["O", 0.4548, 0.5372, 0.8672], ["O", 0.8934, 0.019, 0.9553], ["O", 0.0381, 0.7221, 0.8611], ["O", 0.265, 0.3733, 0.5619], ["O", 0.803, 0.8308, 0.8177], ["O", 0.407, 0.4581, 0.3847], ["O", 0.3832, 0.137, 0.0919], ["Zn", 0.2069, 0.3884, 0.127], ["Zn", 0.2087, 0.2475, 0.6634], ["O", 0.6913, 0.3761, 0.7553], ["Zn", 0.5849, 0.7756, 0.3514], ["Zn", 0.6123, 0.6696, 0.0587], ["Zn", 0.3029, 0.1957, 0.9093], ["O", 0.8197, 0.5896, 0.4703], ["O", 0.7582, 0.6977, 0.1394], ["Zn", 0.68, 0.2749, 0.6227], ["Zn", 0.6847, 0.5086, 0.4412], ["O", 0.4684, 0.6472, 0.1352], ["O", 0.9191, 0.3178, 0.4125], ["O", 0.7957, 0.9291, 0.1666], ["O", 0.9743, 0.8685, 0.4069], ["O", 0.1391, 0.4805, 0.2321], ["Zn", 0.6345, 0.8507, 0.833], ["O", 0.0463, 0.3072, 0.6769], ["Zn", 0.9377, 0.3494, 0.0771], ["Zn", 0.2658, 0.145, 0.4271], ["Ho", 0.4821, 0.0999, 0.2524], ["Ho", 0.5244, 0.4877, 0.237], ["O", 0.3696, 0.4329, 0.1211], ["O", 0.3351, 0.6733, 0.6716], ["Zn", 0.6598, 0.3293, 0.0723], ["O", 0.6294, 0.8201, 0.9953], ["Ho", 0.1278, 0.9962, 0.6191], ["O", 0.1555, 0.1401, 0.8177], ["Ho", 0.8724, 0.7829, 0.263], ["Ho", 0.7335, 0.2642, 0.3217], ["Zn", 0.4349, 0.2905, 0.0921], ["Ho", 0.1241, 0.3457, 0.873], ["O", 0.7333, 0.8365, 0.3852], ["O", 0.2976, 0.0351, 0.2999], ["O", 0.6327, 0.4951, 0.071], ["O", 0.3137, 0.3215, 0.7944], ["O", 0.4682, 0.8005, 0.4819], ["Ho", 0.8858, 0.0986, 0.1295], ["Zn", 0.6082, 0.866, 0.5861], ["O", 0.6114, 0.0645, 0.1224], ["Zn", 0.1058, 0.8853, 0.1209], ["Zn", 0.3092, 0.4705, 0.6958], ["Zn", 0.9971, 0.0233, 0.3625]]}, "structure_after_r2scan": {"lattice_angstrom": [[11.686, -0.183, 0.154], [-0.183, 12.033, 0.272], [0.154, 0.272, 11.627]], "sites_fractional": [["Ho", 0.2308, 0.64, 0.8527], ["Zn", 0.5428, 0.0808, 0.5028], ["O", 0.3792, 0.0568, 0.8533], ["Ho", 0.8294, 0.8531, 0.0097], ["O", 0.7517, 0.9324, 0.6072], ["O", 0.4318, 0.1804, 0.434], ["O", 0.5622, 0.2972, 0.2256], ["Zn", 0.9357, 0.2203, 0.5312], ["Zn", 0.0518, 0.042, 0.8906], ["O", 0.237, 0.2771, 0.0252], ["Zn", 0.3984, 0.5684, 0.0338], ["O", 0.5043, 0.2297, 0.681], ["Ho", 0.3629, 0.8321, 0.6491], ["O", 0.2554, 0.6725, 0.046], ["O", 0.1954, 0.2497, 0.3241], ["O", 0.1724, 0.0009, 0.0104], ["Ho", 0.8605, 0.3463, 0.748], ["Zn", 0.7694, 0.5421, 0.1302], ["O", 0.471, 0.4863, 0.6383], ["Zn", 0.9862, 0.5389, 0.8451], ["O", 0.5818, 0.6098, 0.3817], ["O", 0.8125, 0.1875, 0.657], ["O", 0.1433, 0.4988, 0.9807], ["O", 0.9151, 0.5156, 0.6954], ["Zn", 0.2674, 0.9358, 0.903], ["Zn", 0.9666, 0.7921, 0.7802], ["O", 0.5181, 0.8952, 0.2699], ["O", 0.283, 0.6375, 0.3703], ["Ho", 0.2014, 0.1347, 0.1582], ["O", 0.6507, 0.3492, 0.4837], ["O", 0.9495, 0.381, 0.9009], ["Ho", 0.459, 0.3299, 0.5205], ["Ho", 0.8181, 0.0158, 0.7554], ["Zn", 0.31, 0.6936, 0.201], ["O", 0.0799, 0.5353, 0.4669], ["Ho", 0.3476, 0.8844, 0.3552], ["O", 0.2627, 0.8195, 0.8073], ["O", 0.2448, 0.0887, 0.6011], ["Zn", 0.9037, 0.6289, 0.5815], ["Zn", 0.3946, 0.1006, 0.6878], ["O", 0.8546, 0.1189, 0.3123], ["O", 0.985, 0.804, 0.0936], ["O", 0.0162, 0.6667, 0.2748], ["Ho", 0.0645, 0.638, 0.0867], ["O", 0.0475, 0.0275, 0.2024], ["Ho", 0.4239, 0.6103, 0.4881], ["O", 0.2329, 0.8504, 0.5117], ["Zn", 0.6234, 0.925, 0.1411], ["O", 0.6378, 0.1066, 0.3755], ["O", 0.1536, 0.4993, 0.7503], ["O", 0.653, 0.0166, 0.8389], ["O", 0.7439, 0.4572, 0.2833], ["Zn", 0.7431, 0.9941, 0.3384], ["Zn", 0.0662, 0.4616, 0.6134], ["O", 0.543, 0.7748, 0.7289], ["Ho", 0.5059, 0.3825, 0.8063], ["O", 0.5407, 0.284, 0.9615], ["O", 0.216, 0.818, 0.2498], ["O", 0.027, 0.2389, 0.127], ["Ho", 0.5387, 0.1022, 0.9514], ["Ho", 0.1195, 0.7189, 0.4158], ["Ho", 0.2243, 0.4351, 0.3842], ["Zn", 0.4797, 0.6274, 0.7406], ["O", 0.9818, 0.767, 0.6113], ["Zn", 0.0375, 0.2799, 0.2861], ["Ho", 0.9384, 0.5014, 0.3242], ["O", 0.7919, 0.2732, 0.1232], ["O", 0.0238, 0.0921, 0.5016], ["Zn", 0.858, 0.8514, 0.5225], ["O", 0.0125, 0.956, 0.7519], ["O", 0.4792, 0.9815, 0.6124], ["O", 0.9262, 0.5115, 0.119], ["O", 0.4134, 0.5467, 0.8731], ["O", 0.8929, 0.0302, 0.9508], ["O", 0.0378, 0.6818, 0.8846], ["O", 0.2593, 0.3513, 0.5572], ["O", 0.8094, 0.8301, 0.8287], ["O", 0.4101, 0.4519, 0.3916], ["O", 0.3902, 0.1351, 0.0911], ["Zn", 0.2033, 0.4154, 0.1127], ["Zn", 0.1673, 0.2219, 0.6535], ["O", 0.6836, 0.3718, 0.7533], ["Zn", 0.5938, 0.7715, 0.3578], ["Zn", 0.6062, 0.6916, 0.0893], ["Zn", 0.2877, 0.1792, 0.8949], ["O", 0.8351, 0.6084, 0.441], ["O", 0.7632, 0.7041, 0.1455], ["Zn", 0.6667, 0.2596, 0.6347], ["Zn", 0.6999, 0.5093, 0.4391], ["O", 0.4657, 0.6465, 0.1643], ["O", 0.9187, 0.3231, 0.3944], ["O", 0.7958, 0.9354, 0.1765], ["O", 0.9884, 0.8701, 0.4072], ["O", 0.1072, 0.4478, 0.2422], ["Zn", 0.6332, 0.8526, 0.8385], ["O", 0.0246, 0.3059, 0.6473], ["Zn", 0.9312, 0.3611, 0.0695], ["Zn", 0.2662, 0.1442, 0.433], ["Ho", 0.4915, 0.1234, 0.2491], ["Ho", 0.5317, 0.481, 0.2442], ["O", 0.37, 0.4356, 0.1398], ["O", 0.3292, 0.652, 0.6603], ["Zn", 0.6513, 0.3356, 0.073], ["O", 0.6259, 0.8322, 0.0068], ["Ho", 0.0974, 0.9544, 0.5856], ["O", 0.1341, 0.1737, 0.8239], ["Ho", 0.8745, 0.7833, 0.2707], ["Ho", 0.7392, 0.2702, 0.3213], ["Zn", 0.4072, 0.2982, 0.0711], ["Ho", 0.1396, 0.3506, 0.8782], ["O", 0.7402, 0.8395, 0.3964], ["O", 0.3074, 0.0472, 0.3019], ["O", 0.6247, 0.5031, 0.0661], ["O", 0.3203, 0.3269, 0.8012], ["O", 0.4775, 0.7908, 0.4912], ["Ho", 0.8827, 0.1085, 0.123], ["Zn", 0.6056, 0.8647, 0.5887], ["O", 0.6201, 0.0821, 0.112], ["Zn", 0.1136, 0.895, 0.1413], ["Zn", 0.2997, 0.4527, 0.6817], ["Zn", 0.9904, 0.0331, 0.3561]]}, "run_times": ["r²SCAN and HSE06 on the channel in our DFT code, 2 runs (3 to 12 atoms): 10 to 58 s each on 16 vCPUs (AMD EPYC).", "melt, quench and vibrations of the glass with PET-MAD, 6 runs (121 atoms): 2,553 to 4,402 s each on 4 vCPUs (AMD EPYC).", "r²SCAN relaxation of the glass in our DFT code, 6 runs (121 atoms): 184 to 1,174 s each on 16 vCPUs (AMD EPYC, Intel Xeon).", "levels of the glass in our DFT code, once with HSE06 and twice with dielectric-dependent PBE0, 6 runs (121 atoms): 358 to 782 s each on 16 vCPUs (AMD EPYC, Intel Xeon).", "melt and quench of the film with PET-MAD, 16 runs (155 atoms): 1,091 to 3,408 s each on 4 vCPUs (AMD EPYC, Intel Xeon).", "relaxation of the sheet on the film with PET-MAD and D3, 16 runs (191 atoms): 357 to 1,257 s each on 4 vCPUs (AMD EPYC).", "r²SCAN+rVV10 relaxation of the stack in our DFT code, 15 runs (191 atoms): 108 to 207 s each on 16 vCPUs (AMD EPYC, Intel Xeon).", "r²SCAN+rVV10 relaxation of the stack in our DFT code, with no result as it stopped with an error, 2 runs: 289 to 311 s each on 16 vCPUs (AMD EPYC)."]}